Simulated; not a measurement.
{"material": "Fm-3m Co(111) on Fm-3m LaSe(100)", "family": "joints between two conductors", "design": {"substrate": "LaSe", "film": "Co Fm-3m", "fit": 1}, "method": "One abrupt interface between two stoichiometric slabs in vacuum, at 0 K, with the film strained to the substrate. Indices are on the axes of each space group's standard setting. Each crystal was relaxed beforehand in r²SCAN+rVV10 in VASP. The learned potential PET-MAD ranked its faces and endings, and with D3 chose the arrangement, and but for magnetic metals and some other magnets set the film's thinning and inner displacements and each slab's far face, which DFT holds as they are. r²SCAN+rVV10 in our DFT code (PAW, 480 eV, dipole correction) relaxed up to 6 Å on each side of the interface, and the same atoms of each slab alone, for up to three pairs of endings. The values are those of the pair with the highest work of separation less the cost of its two cuts, which is the potential's less what the bare slabs gain in DFT.", "check_against_measurements": {"summary": "The works were compared with published values for 30 pairs. The 6 pairs of solid elements, whose values rest on estimated surface energies, were 0.27 J/m² off (root mean square), but the 24 of a metal on a carbide, nitride or boride, mostly measured as liquid drops and then raised by 28% (the median by which the solid metals' calculated surface energies exceed their liquids' measured surface tensions), were 1.3 J/m² too high on average, and their differences hardly beat predicting none (1.15 against 1.26 J/m²). The work functions of 41 faces, nearly all of elements, were 0.31 eV off, and 0.11 eV too low on average. Works between other compounds, and the distance, are unchecked. About a fifth of the library was added after this comparison: most of its magnets, ordered alloys and semimetals, every crystal of over 24 atoms, and those with Pr, Nd or a noble gas.", "properties": {"work of separation": {"bar": "missed, with an error in a change of 1.18 J/m², against a bar of 0.45 and 1.44 for predicting no change", "least_change_taken_as_resolved": "1.45 J/m²"}, "contact potential": {"bar": "missed, with an error in a change of 0.41 eV, against a bar of 0.30 and 0.82 for predicting no change", "least_change_taken_as_resolved": "0.45 eV"}}}, "warnings": ["Nothing tests how far the two crystals would react in time, or whether this interface could be grown. Other faces, endings or oxygen contents can give very different values."], "substrate": {"formula": "LaSe", "space_group": "Fm-3m", "lattice_lengths_A": [6.083, 6.083, 6.083], "face": "(100)", "cells_in_the_ending": 1, "outer_planes_before_relaxing": "LaSe, LaSe at 3.0 Å", "on_the_relaxed_bare_face": "each element's outermost atom lies at a depth of 0.0 Å for Se and 0.3 Å for La", "bare_work_function_eV": 2.26}, "film": {"formula": "Co", "space_group": "Fm-3m", "lattice_lengths_A": [3.502, 3.502, 3.502], "face": "(111)", "cells_in_the_ending": 1, "outer_planes_before_relaxing": "Co, Co at 2.0 Å", "note": "The lattice lengths are the unstrained crystal's, and the bare levels the strained film's.", "bare_work_function_eV": 5.07}, "fit": "10 cells of Co(111) on 3 of LaSe(100), with [1-21] along [011], in 55.5 Å² and 84 atoms; the film is strained by +4.2% and +0.3% in the plane and −2.5% along its normal", "values": {"work_of_separation_J_per_m2": 2.04, "shortest_distance_across_A": 2.56, "contact_potential_eV": 2.81}, "standard_errors": {}, "definitions": {"work_of_separation_J_per_m2": "The energy to part the interface into two relaxed slabs, with the film still strained.", "shortest_distance_across_A": "The shortest distance between an atom of the substrate and one of the film.", "contact_potential_eV": "The film's work function less the substrate's, on the bare faces that join."}, "search": ["the learned potential PET-MAD, with D3's dispersion, relaxed 32 placings, and has a work of separation of 2.64 J/m² for this one", "LaSe ends, before relaxing and in one cell of its face, in LaSe, LaSe at 3.0 Å", "the potential has no spin, and was given Ni in place of Co", "in the search, ferromagnetic Co kept its bulk's structure throughout"], "other_endings": [], "bonding": "shortest distance across 2.56 Å (Co–La, the film's atom first); contacts within 1.17 times their covalent radii and 0.7 Å of both atoms' shortest: Co–La 16.2 per nm² at 2.56–3.31 Å, Co–Se 5.4 per nm² at 2.66–2.68 Å", "structure": {"cell_A": [[4.302, 0.0, 0.0], [0.0, 12.905, 0.0], [0.0, 0.0, 35.84]], "symbols": "La Se La Se La Se La Se La Se La Se La Se La Se La Se La Se La Se La Se Co Co Co Co Co Co Co Co Co Co Co Co Co Co Co Co Co Co Co Co Co Co Co Co Co Co Co Co Co Co Co Co Co Co Co Co Co Co Co Co Co Co Co Co Co Co Co Co Co Co Co Co Co Co Co Co Co Co Co Co", "substrate_atoms": 24, "positions_from_the_learned_potential_A": [[2.15, 2.16, 7.38], [4.3, 0.01, 7.09], [4.3, 0.0, 10.24], [2.15, 2.15, 10.28], [2.15, 2.15, 13.28], [0.0, 0.0, 13.35], [4.3, 12.89, 16.62], [2.16, 2.15, 16.26], [2.15, 6.46, 7.38], [4.3, 4.31, 7.09], [4.3, 4.3, 10.24], [2.15, 6.46, 10.28], [2.16, 6.45, 13.29], [0.0, 4.3, 13.35], [0.01, 4.29, 16.58], [2.16, 6.44, 16.31], [2.15, 10.76, 7.38], [4.3, 8.61, 7.09], [4.3, 8.61, 10.24], [2.15, 10.76, 10.28], [2.16, 10.75, 13.26], [0.01, 8.6, 13.35], [0.0, 8.61, 16.6], [2.16, 10.74, 16.21], [0.77, 2.88, 28.75], [1.49, 1.59, 26.78], [0.05, 1.59, 24.81], [0.77, 2.88, 22.84], [1.49, 1.59, 20.86], [0.05, 1.59, 18.89], [0.77, 5.46, 28.75], [1.49, 4.17, 26.78], [0.05, 4.17, 24.81], [0.77, 5.46, 22.84], [1.49, 4.17, 20.86], [0.05, 4.17, 18.89], [2.92, 4.17, 28.75], [3.64, 2.88, 26.78], [2.2, 2.88, 24.81], [2.92, 4.17, 22.84], [3.64, 2.88, 20.86], [2.2, 2.88, 18.89], [0.77, 8.04, 28.75], [1.49, 6.75, 26.78], [0.05, 6.75, 24.81], [0.77, 8.04, 22.84], [1.49, 6.75, 20.86], [0.05, 6.75, 18.89], [2.92, 6.75, 28.75], [3.64, 5.46, 26.78], [2.2, 5.46, 24.81], [2.92, 6.75, 22.84], [3.64, 5.46, 20.86], [2.2, 5.46, 18.89], [0.77, 10.62, 28.75], [1.49, 9.33, 26.78], [0.05, 9.33, 24.81], [0.77, 10.62, 22.84], [1.49, 9.33, 20.86], [0.05, 9.33, 18.89], [2.92, 9.33, 28.75], [3.64, 8.04, 26.78], [2.2, 8.04, 24.81], [2.92, 9.33, 22.84], [3.64, 8.04, 20.86], [2.2, 8.04, 18.89], [0.77, 0.3, 28.75], [1.49, 11.91, 26.78], [0.05, 11.91, 24.81], [0.77, 0.3, 22.84], [1.49, 11.91, 20.86], [0.05, 11.91, 18.89], [2.92, 11.91, 28.75], [3.64, 10.62, 26.78], [2.2, 10.62, 24.81], [2.92, 11.91, 22.84], [3.64, 10.62, 20.86], [2.2, 10.62, 18.89], [2.92, 1.59, 28.75], [3.64, 0.3, 26.78], [2.2, 0.3, 24.81], [2.92, 1.59, 22.84], [3.64, 0.3, 20.86], [2.2, 0.3, 18.89]], "relaxed_positions_A": [[2.15, 2.16, 7.38], [4.3, 0.01, 7.09], [4.3, 0.0, 10.24], [2.15, 2.15, 10.28], [2.15, 2.16, 13.24], [-0.0, 0.01, 13.33], [4.3, 12.89, 16.5], [2.14, 2.16, 16.23], [2.15, 6.46, 7.38], [4.3, 4.31, 7.09], [4.3, 4.3, 10.24], [2.15, 6.46, 10.28], [2.15, 6.45, 13.27], [0.0, 4.31, 13.34], [-0.03, 4.29, 16.5], [2.13, 6.48, 16.35], [2.15, 10.76, 7.38], [4.3, 8.61, 7.09], [4.3, 8.61, 10.24], [2.15, 10.76, 10.28], [2.15, 10.75, 13.2], [-0.0, 8.6, 13.33], [-0.01, 8.68, 16.5], [2.14, 10.77, 16.13], [0.87, 2.88, 28.83], [1.59, 1.58, 26.86], [0.15, 1.58, 24.89], [0.81, 2.88, 22.89], [1.49, 1.6, 20.88], [0.0, 1.59, 18.99], [0.87, 5.46, 28.83], [1.59, 4.17, 26.86], [0.15, 4.17, 24.89], [0.82, 5.45, 22.88], [1.51, 4.16, 20.87], [0.02, 4.16, 19.06], [3.02, 4.17, 28.83], [3.74, 2.88, 26.86], [2.3, 2.88, 24.89], [2.97, 4.17, 22.9], [3.61, 2.86, 20.92], [2.17, 2.85, 18.81], [0.87, 8.04, 28.83], [1.59, 6.75, 26.86], [0.15, 6.75, 24.89], [0.82, 8.04, 22.88], [1.48, 6.74, 20.87], [0.0, 6.73, 18.97], [3.02, 6.75, 28.83], [3.74, 5.46, 26.86], [2.3, 5.46, 24.89], [2.96, 6.75, 22.9], [3.61, 5.47, 20.91], [2.18, 5.45, 18.83], [0.87, 10.62, 28.83], [1.59, 9.33, 26.86], [0.15, 9.33, 24.89], [0.82, 10.61, 22.89], [1.51, 9.34, 20.87], [0.02, 9.33, 19.03], [3.02, 9.33, 28.83], [3.74, 8.04, 26.86], [2.3, 8.04, 24.89], [2.97, 9.32, 22.9], [3.63, 8.02, 20.91], [2.18, 8.02, 18.89], [0.87, 0.29, 28.83], [1.59, 11.91, 26.86], [0.15, 11.91, 24.89], [0.82, 0.29, 22.89], [1.5, 11.89, 20.88], [0.01, 11.9, 19.02], [3.02, 11.91, 28.83], [3.74, 10.62, 26.86], [2.3, 10.62, 24.89], [2.97, 11.91, 22.91], [3.6, 10.62, 20.92], [2.18, 10.63, 18.78], [3.02, 1.58, 28.83], [3.74, 0.29, 26.86], [2.3, 0.29, 24.89], [2.96, 1.58, 22.91], [3.64, 0.3, 20.92], [2.17, 0.29, 18.94]], "largest_force_eV_per_A": 0.061}, "run_times": ["structure search with the learned potential PET-MAD and D3 (84 atoms): 77 s on 16 vCPUs (AMD EPYC).", "r²SCAN+rVV10 relaxation of a slab in our DFT code, 3 runs (24 to 84 atoms): 29 to 1,178 s each on 16 vCPUs (Intel Xeon).", "r²SCAN+rVV10 single point of a slab in our DFT code (84 atoms): 382 s on 60 vCPUs (AMD EPYC).", "r²SCAN+rVV10 single point of a slab in our DFT code, 2 runs (24 to 60 atoms): 29 to 301 s each on 16 vCPUs (Intel Xeon)."]}